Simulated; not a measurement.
{"material": "amorphous SiO₂/largely crystalline HfO₂ with an oxide layer of 75% Li and 25% Ga", "family": "dipole layers between amorphous silica and largely crystalline hafnia", "design": {"dopant": "Li", "codopant": "Ga", "share": 25}, "added_cations_1e14_per_cm2": {"Ga": 1.81, "Li": 5.44}, "method": "Learned potentials made this structure. NEP89 quenched the two films, and PET-MAD relaxed them, and then, with every mass set to 25 u, melted the middle of the stack at 5000 K, held it at 3200 K for 4.5 ps, cooled it to 1400 K in 9 ps and then to 100 K, and relaxed it. r²SCAN at 500 eV (PAW, Γ point, dipole correction) then relaxed it for up to 12 steps, towards 0.12 eV/Å. Atoms tagged 0 stayed where the potentials put them, and those tagged 2 moved as one body. The undoped stacks' and crystalline oxides' values were calculated beforehand in the DFT code, with the same PAW files. A threshold shift is the vacuum step of a blank, which is the same stack with a layer of HfO₂, less this stack's.", "check_against_measurements": "This method missed its check: for six elements, differences between mean shifts were 0.32 V off, where 0.25 was allowed and predicting no change gives 0.44. That supports a large change's direction, and not its size. The other quantities are unchecked. No measured shift was compared for Ga. No measured shift was compared for Li.", "limits": "There is no silicon channel, gate metal or fixed charge, and the layer was put at the interface by hand. The potentials have no explicit long-range electrostatics. PET-MAD's energies favour large dipoles more than r²SCAN's do, so it probably exaggerates differences between layers. The slab's free faces can set its gap. The melt's height is fixed by an assumed volume for each oxide, which the added thickness mostly repeats.", "note": "This is one small glass. Its step scatters from glass to glass by 0.6 to 1.2 V, depending on the layer, so only the mean of many is a prediction. A state's shares are as the DFT code divides it among the atoms, and another division would give other shares.", "zero_of_the_shifts": "The blank only adds HfO₂ to HfO₂, which should shift nothing, yet its vacuum step lies 0.26 ± 0.05 V from that of the stack with no layer, for an unknown cause. So the zero of these shifts is unsure by about that much, and those from the blank were mostly more negative than the measured ones.", "threshold_shift_of_all_cells_V": {"mean": -0.715, "standard_error": 0.075, "cells": 126, "mean_from_the_stack_with_no_layer": -0.449}, "r2SCAN": {"vacuum_step_hafnia_less_silica_eV": -1.555, "slab_gap_eV": 3.829, "highest_filled_state_shares": {"O": 0.91, "Si": 0.0, "Hf": 0.05, "Ga": 0.0, "Li": 0.04}, "lowest_empty_state_shares": {"O": 0.46, "Si": 0.0, "Hf": 0.45, "Ga": 0.06, "Li": 0.02}, "threshold_shift_V": 0.204, "largest_force_left_eV_per_angstrom": 0.079, "dopants": {"Ga": {"effective_coordination_number": 4.44, "oxygen_bond_angstrom": 1.909, "share_of_its_oxygens_on_Si": 0.22, "share_of_its_oxygens_on_Hf": 0.78}, "Li": {"effective_coordination_number": 2.58, "oxygen_bond_angstrom": 1.912, "share_of_its_oxygens_on_Si": 0.54, "share_of_its_oxygens_on_Hf": 0.62}}, "Si_O_Si_bridges": 45, "oxygens_on_one_Si": 7, "O_O_bonds": 0}, "structure_from_the_learned_potentials": {"cell_angstrom": [10.5, 10.5, 27.0], "elements": "O O O O Si O O Si O Si O Si O O O O O Si Si O O Si Si Si O Si O O O Si O O O Si Si O O O Si O Si O O Si O Si O O Si O O O O O Si O O O O O O Si O Si Si O O O Si O O Si O O Hf O O O O O Hf O Hf Hf O O O Hf Hf O Hf Hf O O Hf Hf O O O O O O O O O Hf O O Hf Hf O O O O O O O Hf O O O Hf Hf Hf O Hf Hf O O O Hf O O O Hf O O O Hf O Hf O Hf O Ga Li O O Li Li Ga O O O Li O Li Li", "tags": "11101010110011101010101001111111010100000111000000000001100111001111000111221212221211212222211111112212122121221211212111211122221221122111212211111111111111", "positions_angstrom": [[3.194, 5.321, 11.408], [7.947, 8.365, 9.444], [10.018, 1.928, 11.66], [5.884, 2.443, 5.29], [1.69, 5.721, 11.96], [0.564, 1.267, 5.206], [7.496, 2.165, 12.056], [8.22, 1.629, 8.091], [8.828, 5.965, 9.118], [4.142, 5.072, 10.144], [4.979, 0.571, 7.056], [3.121, 4.092, 7.473], [9.156, 7.213, 11.39], [1.462, 10.004, 9.759], [8.632, 0.0, 13.398], [8.508, 2.124, 5.051], [9.535, 10.014, 10.686], [9.2, 8.319, 5.668], [1.482, 8.64, 8.83], [8.0, 7.351, 5.062], [5.608, 1.068, 9.557], [5.835, 0.018, 8.309], [9.352, 8.463, 10.303], [1.862, 1.843, 8.568], [3.276, 1.653, 5.422], [4.402, 7.686, 8.881], [8.398, 2.164, 9.587], [3.225, 4.933, 8.827], [0.596, 5.591, 10.725], [9.485, 5.733, 10.606], [8.823, 4.335, 11.186], [0.14, 7.957, 9.436], [7.012, 6.582, 7.339], [7.444, 1.133, 13.343], [3.934, 6.487, 5.96], [2.917, 8.074, 9.434], [9.583, 1.3, 7.287], [5.411, 6.386, 5.266], [4.66, 1.943, 6.24], [0.157, 7.94, 5.018], [6.974, 6.236, 5.738], [1.118, 0.185, 12.154], [3.17, 1.948, 9.49], [8.696, 2.688, 11.084], [1.915, 0.639, 7.476], [9.534, 1.0, 5.684], [1.792, 3.168, 7.605], [2.84, 7.321, 5.101], [8.152, 7.243, 8.299], [7.395, 0.229, 7.902], [2.162, 9.77, 5.215], [4.149, 7.168, 7.402], [7.429, 4.682, 5.419], [3.195, 5.057, 6.185], [1.643, 8.293, 5.598], [4.218, 1.384, 11.756], [4.992, 6.477, 9.839], [9.048, 9.944, 5.417], [7.467, 2.858, 7.332], [7.543, 2.128, 14.613], [4.955, 3.651, 10.378], [4.439, 0.639, 13.206], [4.41, 3.12, 7.33], [1.981, 0.748, 5.831], [4.548, 2.044, 10.312], [0.62, 1.747, 9.579], [5.343, 9.029, 8.769], [1.88, 7.289, 12.468], [7.337, 3.072, 5.724], [9.196, 7.953, 7.271], [1.437, 8.235, 7.195], [0.351, 0.565, 10.731], [7.54, 0.666, 18.15], [0.565, 8.558, 18.154], [2.244, 0.538, 21.554], [0.492, 6.936, 21.978], [7.404, 5.884, 17.88], [2.248, 9.784, 19.969], [9.212, 0.944, 16.393], [5.745, 9.792, 19.966], [9.243, 0.539, 21.552], [5.745, 7.265, 20.167], [9.212, 10.004, 17.826], [5.744, 0.541, 21.55], [9.098, 8.654, 16.322], [5.49, 6.229, 16.167], [5.744, 2.015, 20.16], [7.445, 2.116, 16.673], [7.496, 8.378, 20.45], [7.495, 4.496, 21.923], [5.744, 5.791, 21.554], [0.496, 3.124, 20.452], [3.996, 4.495, 21.926], [2.238, 3.636, 16.164], [7.418, 7.358, 16.307], [0.474, 2.031, 16.605], [1.539, 6.698, 15.115], [3.751, 6.045, 17.889], [0.376, 1.932, 14.519], [5.748, 3.546, 16.24], [0.494, 4.494, 21.923], [9.245, 7.26, 20.157], [0.612, 9.345, 14.587], [7.498, 6.938, 21.976], [7.504, 8.636, 18.338], [7.495, 3.128, 20.449], [2.244, 7.257, 20.163], [0.497, 0.546, 18.049], [3.993, 8.376, 20.453], [9.185, 4.797, 17.793], [7.495, 9.746, 21.924], [0.493, 9.744, 21.92], [0.537, 3.339, 18.292], [2.245, 2.007, 20.162], [2.532, 1.025, 16.77], [4.033, 8.923, 18.358], [3.992, 6.937, 21.982], [5.642, 4.85, 17.756], [9.246, 2.01, 20.162], [7.346, 7.185, 14.402], [3.969, 3.402, 18.249], [2.235, 4.685, 17.906], [3.994, 3.127, 20.451], [2.207, 8.387, 14.121], [0.588, 5.882, 17.82], [2.18, 9.842, 17.812], [2.244, 5.787, 21.555], [5.744, 4.543, 19.968], [3.994, 1.687, 21.978], [3.996, 9.745, 21.927], [4.007, 2.339, 16.205], [7.493, 1.688, 21.975], [9.242, 9.788, 19.966], [1.28, 4.631, 13.045], [5.919, 9.941, 17.92], [9.245, 4.537, 19.965], [0.494, 1.685, 21.981], [9.205, 6.111, 16.191], [0.221, 7.351, 16.432], [2.794, 8.6, 16.197], [9.244, 5.79, 21.549], [9.268, 3.41, 16.364], [0.495, 8.373, 20.449], [2.247, 4.536, 19.97], [10.456, 0.344, 13.663], [1.691, 4.868, 14.748], [5.478, 1.063, 16.798], [4.014, 1.719, 14.337], [2.556, 9.58, 11.371], [8.129, 8.519, 13.447], [4.264, 7.567, 16.838], [5.764, 8.712, 16.379], [3.572, 9.745, 13.272], [7.475, 3.409, 18.287], [9.229, 3.111, 14.497], [6.039, 0.308, 13.309], [0.988, 2.818, 12.823], [6.109, 5.879, 14.384]]}, "structure_after_r2SCAN": {"cell_angstrom": [10.5, 10.5, 27.0], "elements": "O O O O Si O O Si O Si O Si O O O O O Si Si O O Si Si Si O Si O O O Si O O O Si Si O O O Si O Si O O Si O Si O O Si O O O O O Si O O O O O O Si O Si Si O O O Si O O Si O O Hf O O O O O Hf O Hf Hf O O O Hf Hf O Hf Hf O O Hf Hf O O O O O O O O O Hf O O Hf Hf O O O O O O O Hf O O O Hf Hf Hf O Hf Hf O O O Hf O O O Hf O O O Hf O Hf O Hf O Ga Li O O Li Li Ga O O O Li O Li Li", "tags": "11101010110011101010101001111111010100000111000000000001100111001111000111221212221211212222211111112212122121221211212111211122221221122111212211111111111111", "positions_angstrom": [[3.217, 5.33, 11.392], [7.954, 8.356, 9.451], [10.035, 1.934, 11.652], [5.884, 2.443, 5.29], [1.705, 5.735, 11.912], [0.564, 1.267, 5.206], [7.505, 2.166, 12.005], [8.22, 1.629, 8.091], [8.841, 5.968, 9.105], [4.157, 5.08, 10.125], [4.979, 0.571, 7.056], [3.121, 4.092, 7.473], [9.19, 7.209, 11.378], [1.467, 10.011, 9.747], [8.663, 0.036, 13.368], [8.508, 2.124, 5.051], [9.543, 10.01, 10.681], [9.2, 8.319, 5.668], [1.494, 8.644, 8.824], [8.0, 7.351, 5.062], [5.614, 1.074, 9.547], [5.835, 0.018, 8.309], [9.371, 8.46, 10.291], [1.862, 1.843, 8.568], [3.276, 1.653, 5.422], [4.41, 7.691, 8.875], [8.421, 2.166, 9.575], [3.225, 4.94, 8.822], [0.624, 5.599, 10.669], [9.51, 5.735, 10.584], [8.852, 4.339, 11.163], [0.155, 7.96, 9.427], [7.012, 6.582, 7.339], [7.471, 1.16, 13.304], [3.934, 6.487, 5.96], [2.931, 8.088, 9.432], [9.583, 1.3, 7.287], [5.411, 6.386, 5.266], [4.66, 1.943, 6.24], [0.157, 7.94, 5.018], [6.974, 6.236, 5.738], [1.141, 0.19, 12.137], [3.174, 1.951, 9.483], [8.722, 2.696, 11.065], [1.915, 0.639, 7.476], [9.534, 1.0, 5.684], [1.792, 3.168, 7.605], [2.84, 7.321, 5.101], [8.152, 7.243, 8.299], [7.395, 0.229, 7.902], [2.162, 9.77, 5.215], [4.149, 7.168, 7.402], [7.429, 4.682, 5.419], [3.195, 5.057, 6.185], [1.643, 8.293, 5.598], [4.24, 1.412, 11.734], [5.009, 6.481, 9.823], [9.048, 9.944, 5.417], [7.467, 2.858, 7.332], [7.576, 2.175, 14.551], [4.971, 3.662, 10.351], [4.48, 0.659, 13.168], [4.41, 3.12, 7.33], [1.981, 0.748, 5.831], [4.56, 2.06, 10.289], [0.623, 1.745, 9.576], [5.356, 9.026, 8.757], [1.891, 7.303, 12.407], [7.337, 3.072, 5.724], [9.196, 7.953, 7.271], [1.437, 8.235, 7.195], [0.36, 0.561, 10.721], [7.595, 0.772, 18.059], [0.622, 8.669, 18.035], [2.304, 0.674, 21.451], [0.552, 7.072, 21.875], [7.45, 5.992, 17.747], [2.308, 9.92, 19.867], [9.268, 1.056, 16.32], [5.805, 9.928, 19.863], [9.303, 0.675, 21.449], [5.804, 7.401, 20.064], [9.265, 10.109, 17.723], [5.804, 0.678, 21.448], [9.128, 8.762, 16.221], [5.513, 6.341, 16.055], [5.804, 2.151, 20.058], [7.49, 2.219, 16.606], [7.555, 8.514, 20.347], [7.555, 4.632, 21.82], [5.804, 5.927, 21.452], [0.556, 3.26, 20.349], [4.056, 4.631, 21.824], [2.293, 3.741, 16.078], [7.475, 7.46, 16.194], [0.54, 2.136, 16.54], [1.645, 6.76, 15.081], [3.802, 6.176, 17.801], [0.448, 1.961, 14.463], [5.797, 3.661, 16.147], [0.554, 4.63, 21.82], [9.305, 7.396, 20.054], [0.634, 9.342, 14.535], [7.557, 7.074, 21.874], [7.557, 8.75, 18.243], [7.555, 3.264, 20.346], [2.304, 7.393, 20.061], [0.553, 0.646, 17.954], [4.053, 8.512, 20.351], [9.245, 4.907, 17.677], [7.555, 9.882, 21.822], [0.553, 9.88, 21.818], [0.596, 3.465, 18.199], [2.304, 2.143, 20.059], [2.602, 1.153, 16.737], [4.092, 9.029, 18.261], [4.052, 7.073, 21.879], [5.685, 4.967, 17.653], [9.306, 2.146, 20.06], [7.372, 7.279, 14.297], [4.022, 3.534, 18.156], [2.287, 4.82, 17.806], [4.054, 3.264, 20.349], [2.244, 8.431, 14.034], [0.631, 6.003, 17.724], [2.243, 9.948, 17.716], [2.304, 5.924, 21.452], [5.804, 4.679, 19.865], [4.054, 1.823, 21.875], [4.056, 9.882, 21.824], [4.058, 2.45, 16.126], [7.553, 1.825, 21.873], [9.302, 9.924, 19.864], [1.285, 4.649, 12.998], [5.974, 10.049, 17.821], [9.305, 4.673, 19.863], [0.554, 1.821, 21.878], [9.268, 6.215, 16.076], [0.265, 7.464, 16.321], [2.866, 8.733, 16.085], [9.304, 5.926, 21.446], [9.334, 3.52, 16.258], [0.555, 8.51, 20.346], [2.307, 4.672, 19.868], [10.482, 0.37, 13.643], [1.706, 4.943, 14.688], [5.522, 1.193, 16.759], [4.052, 1.736, 14.294], [2.603, 9.638, 11.313], [8.17, 8.584, 13.335], [4.321, 7.691, 16.727], [5.829, 8.829, 16.276], [3.622, 9.763, 13.2], [7.538, 3.531, 18.193], [9.288, 3.128, 14.421], [6.076, 0.321, 13.276], [1.051, 2.824, 12.787], [6.088, 6.027, 14.271]]}, "run_times": ["melt and quench of 2 cells with the learned potential PET-MAD, 64 runs (158 atoms): 2,067 to 6,569 s each on 4 vCPUs (AMD EPYC, Intel Xeon).", "r²SCAN relaxation, 126 runs (158 atoms): 96 to 869 s each on 16 vCPUs (AMD EPYC, Intel Xeon).", "HSE06 single point, 4 runs (158 atoms): 362 to 880 s each on 16 vCPUs (AMD EPYC, Intel Xeon)."]}